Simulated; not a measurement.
{"formula": "ZnTe", "space_group": "F-43m", "property": "the elastic constants, and the bulk, shear and Young's moduli", "method": {"name": "small strains, starting from the crystal as relaxed in vdW-DF2", "program": "VASP 6.6.1", "run_in": "vdW-DF2", "as_run": ["VASP strained the relaxed crystal, in vdW-DF2."], "in_general": "The cell is strained slightly along each independent direction, its atoms are relaxed, and the elastic constants are read from the stresses, in the ground state's own method and magnetic order. The moduli are Hill's means for a dense polycrystal at 0 K. They say how a perfect crystal gives at first, and nothing of when it yields or breaks. Our DFT code, VASP or ABINIT gives the forces and stresses, and our own scripts fit the constants to them. Outside our DFT code they also relax the atoms, and they correct VASP's stress for its cutoff."}, "notes": ["VASP strained the relaxed crystal, in vdW-DF2."], "values": {"bulk_modulus_in_GPa": 35, "shear_modulus_in_GPa": 19, "Young's_modulus_in_GPa": 48}, "structure": {"cell": {"a": 6.364}, "sites": [["Zn", "4a", 0, 0, 0], ["Te", "4c", 0.25, 0.25, 0.25]], "relaxed_in": "vdW-DF2", "starting_structure": "a measured one from the Crystallography Open Database"}, "notes_on_the_results": {"notes": ["Elastic constants in GPa (atoms relaxed under strains of about 1%): C₁₁ = 51.2, C₁₂ = 26.5, C₄₄ = 24.9.", "A polycrystal, by Hill's mean: bulk modulus 34.8 GPa, shear modulus 18.8 GPa, Young's modulus 47.7 GPa, Poisson's ratio 0.27."]}, "run_times": {"this_calculation": ["The learned potential PET-OMat, finite-difference Hessian to precondition DFT's relaxation, 2 runs (2 atoms): 8 to 9 s each on 4 vCPUs (AMD EPYC).", "VASP, vdW-DF2 relaxation in a fixed cell for the elastic constants, 2 runs (2 atoms, 18×18×18 k-mesh, 3 steps): 2.9 to 3.4 min each on 16 vCPUs.", "Together these used 1.7 vCPU-hours."]}}